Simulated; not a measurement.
{"formula": "LiPSeS2", "space_group": "C2/m", "property": "band gap", "method": {"name": "HSE06, without phonons or spin–orbit coupling, but for the values that name the coupling", "program": "dft", "known_error": "In our tests on 150 semiconductors to which it gave 1 to 4 eV, HSE06 missed the measured gap by 0.3 eV on average, and was up to about 1 eV too narrow in ionic ones."}, "notes": ["HSE06's band edges were sought on its k-mesh, at points where the ground state's bands lie at or near their edges, and where its own levels pointed to a narrower gap. So a place that symmetry doesn't fix is usually taken from those bands, and is only rough.", "Coordinates of k are in the reciprocal axes of the conventional cell."], "structure": {"cell": {"a": 11.192, "b": 7.226, "c": 6.497, "beta": 123.2}, "sites": [["Li", "4g", 0, 0.2383, 0], ["P", "4i", 0.1579, 0, 0.5705], ["Se", "4h", 0, 0.234, 0.5], ["S", "4i", 0.1968, 0, 0.3037], ["S", "4i", 0.3232, 0, 0.9162]], "relaxed_in": "r²SCAN", "starting_structure": "a calculated one, made by putting other elements into a structure from the Materials Project or the Crystallography Open Database and relaxing it with the learned potential PET-OMat"}, "values": {"band_gap_eV": 2.35, "gap_type": "indirect", "valence_top_at": "Γ", "conduction_bottom_at": "zone-boundary point k = (0, 0, 0.5)", "least_direct_gap_eV": 2.59, "least_direct_gap_at": "near k = (0.23, 0, 0.07)", "band_gap_with_spin_orbit_eV": 2.35}, "ground_state": {"method": "r²SCAN", "program": "dft", "energy_above_hull_meV_per_atom": 33, "band_gap_eV": 1.69, "magnetic_order": "none"}, "notes_on_the_results": {"notes": ["Spin–orbit coupling doesn't change the gap in r²SCAN on this structure, and so is taken not to change HSE06's."]}, "run_times": {"this_property": ["HSE06 single point with band energies (10 atoms, 48 k-points, bands at 4 k-points): 10 s on 16 vCPUs (Intel Xeon).", "r²SCAN+SOC single point with band energies (10 atoms, 48 k-points, with a search for the band edges over many further k-points): 11 s on 16 vCPUs (Intel Xeon).", "Together these used 5.6 vCPU-minutes.", "Of these, the runs added for a study of the band edges with spin–orbit coupling (methods run: r²SCAN+SOC) used 2.9 vCPU-minutes.", "A calculation may also rest on runs that weren't added for it."]}}